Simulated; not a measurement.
{"material": "amorphous Zr₀.₇La₀.₃O₁.₈₅ on Si", "family": "amorphous insulators on silicon, germanium and other cubic channels", "design": {"channel": "Si", "host": "Zr", "guest": "La", "share": 0.3, "nitrogen": 0}, "what": "one cell of amorphous Zr₀.₇La₀.₃O₁.₈₅", "formula": "La10Zr24O63", "method": "Quenched from the melt with the learned potential PET-MAD, which also gave the vibrations, and relaxed with its cell in r²SCAN (our DFT code). The gap with vibrations is from one snapshot, so its difference from the gap at rest is noisy. A gap is at Γ. It passes over one filled level for every 20 anions, and up to as many empty ones that are spread over fewer than ten atoms. The optical permittivity is from r²SCAN in VASP.", "check_against_measurements": {"summary": "This method failed its check, against internal photoemission from one group on 12 channels and photoemission from seven groups on silicon. Between channels, a change in the insulator's conduction edge over the channel's valence edge was 0.68 eV off (root mean square), where 0.5 was allowed and predicting no change gives 0.70. A change of insulator was 0.69 eV off for electrons, against 0.64, and 0.87 for holes, against 0.92. Without silica, both were about twice as far off as predicting no change. Against internal photoemission, the conduction edges of insulators other than silica lay 0.5 eV too low on silicon, on average, and 0.5 eV too high on germanium. Barriers for holes were 0.7 eV too high on average, and Al₂O₃'s and HfO₂'s on silicon 0.9 to 2.3 eV too high. Nine of the alloy channels weren't compared, SiGe among them. The channel's gap, which the barrier for electrons subtracts, is unchecked, as are the density, the permittivity and the bonds.", "properties": {}}, "caveats": ["By our own rule, a cell is partly crystallised if its cations' strongest Bragg peak is over half a perfect crystal's. Glassy ones have 0.15 to 0.4 of it, and some lie between.", "The hybrid's gaps of these glasses can miss those of real films by about 2 eV either way. Silica's is 9.9 eV against a measured 8.9 (Afanas'ev and Stesmans, 2000)."], "quench_ps": 14.1, "partly_crystallised": false, "density_g_cm3": 5.371, "optical_permittivity_zz": 4.262, "gap_ev": {"r2scan": 4.23, "hse06": 5.256, "dielectric_dependent_pbe0": 5.874, "dielectric_dependent_pbe0_with_vibrations": 5.694}, "cations": {"La": {"anions_around": 7.1, "median_bond_angstrom": 2.479}, "Zr": {"anions_around": 6.167, "median_bond_angstrom": 2.112}}, "largest_force_left_ev_angstrom": 0.032, "structure_from_learned_potential": {"lattice_angstrom": [[11.238, 0.0, 0.0], [0.0, 11.238, 0.0], [0.0, 0.0, 11.238]], "sites_fractional": [["O", 0.5106, 0.8417, 0.3127], ["La", 0.1816, 0.8336, 0.7617], ["O", 0.452, 0.6033, 0.8767], ["O", 0.7159, 0.4892, 0.8847], ["Zr", 0.9477, 0.0803, 0.6969], ["O", 0.8163, 0.2696, 0.0632], ["O", 0.5249, 0.0926, 0.8128], ["Zr", 0.6769, 0.1399, 0.3495], ["O", 0.8496, 0.1649, 0.5651], ["O", 0.7666, 0.8455, 0.0995], ["O", 0.3956, 0.1326, 0.0085], ["O", 0.3051, 0.3541, 0.3041], ["O", 0.972, 0.7184, 0.1752], ["O", 0.8572, 0.4973, 0.1713], ["La", 0.3223, 0.7904, 0.1999], ["Zr", 0.4124, 0.2382, 0.8325], ["O", 0.3173, 0.9289, 0.8749], ["O", 0.2571, 0.282, 0.5139], ["Zr", 0.2451, 0.1375, 0.6231], ["O", 0.1293, 0.1697, 0.1893], ["O", 0.6094, 0.5433, 0.0991], ["O", 0.5797, 0.0319, 0.4797], ["Zr", 0.1416, 0.4265, 0.5239], ["Zr", 0.2079, 0.1975, 0.3453], ["Zr", 0.3764, 0.4812, 0.2192], ["O", 0.613, 0.854, 0.8517], ["O", 0.2484, 0.5958, 0.1321], ["O", 0.4756, 0.8622, 0.0808], ["O", 0.8363, 0.7084, 0.6857], ["O", 0.6325, 0.0424, 0.0297], ["O", 0.4628, 0.403, 0.765], ["O", 0.167, 0.8297, 0.0418], ["Zr", 0.6939, 0.4526, 0.2461], ["La", 0.7887, 0.6433, 0.0498], ["O", 0.4169, 0.2022, 0.6506], ["O", 0.0552, 0.3184, 0.3923], ["Zr", 0.1154, 0.3071, 0.8395], ["O", 0.9611, 0.4483, 0.5606], ["O", 0.1284, 0.0888, 0.4766], ["Zr", 0.3095, 0.5291, 0.7741], ["Zr", 0.6172, 0.9181, 0.1828], ["O", 0.0731, 0.2118, 0.6833], ["O", 0.0006, 0.9355, 0.6064], ["O", 0.4482, 0.7775, 0.5254], ["O", 0.3819, 0.6368, 0.3367], ["Zr", 0.8884, 0.3055, 0.463], ["Zr", 0.4242, 0.9471, 0.4514], ["O", 0.0702, 0.9416, 0.2792], ["O", 0.6511, 0.2593, 0.4825], ["O", 0.9488, 0.3944, 0.8534], ["Zr", 0.7925, 0.3188, 0.9029], ["La", 0.5578, 0.7106, 0.7014], ["Zr", 0.5406, 0.2007, 0.0916], ["O", 0.264, 0.8385, 0.3927], ["O", 0.8118, 0.1647, 0.8122], ["Zr", 0.4853, 0.9564, 0.9225], ["O", 0.1721, 0.6305, 0.865], ["La", 0.9695, 0.5717, 0.7503], ["Zr", 0.1045, 0.9085, 0.4525], ["O", 0.448, 0.3756, 0.0859], ["La", 0.6466, 0.1237, 0.6517], ["O", 0.7118, 0.6475, 0.2965], ["Zr", 0.9529, 0.1908, 0.1492], ["La", 0.4718, 0.38, 0.5196], ["O", 0.5479, 0.0777, 0.2358], ["Zr", 0.5437, 0.4709, 0.9479], ["La", 0.1757, 0.0488, 0.9999], ["O", 0.8542, 0.2006, 0.3082], ["La", 0.8004, 0.9627, 0.9199], ["Zr", 0.8297, 0.8354, 0.5729], ["Zr", 0.2874, 0.6805, 0.5083], ["O", 0.3104, 0.5069, 0.5777], ["O", 0.0173, 0.9912, 0.8444], ["O", 0.953, 0.6769, 0.9322], ["O", 0.6355, 0.2799, 0.2291], ["Zr", 0.5683, 0.6709, 0.4037], ["O", 0.1432, 0.4488, 0.7122], ["O", 0.5594, 0.5655, 0.5523], ["Zr", 0.1055, 0.672, 0.0324], ["O", 0.5313, 0.479, 0.3292], ["O", 0.757, 0.9725, 0.3001], ["O", 0.5959, 0.2852, 0.932], ["O", 0.1375, 0.7568, 0.5714], ["La", 0.9379, 0.593, 0.3491], ["O", 0.9313, 0.8104, 0.4118], ["O", 0.2739, 0.3758, 0.89], ["O", 0.2446, 0.16, 0.8109], ["O", 0.6757, 0.7786, 0.5156], ["O", 0.7857, 0.9654, 0.6929], ["O", 0.0511, 0.218, 0.9807], ["O", 0.2979, 0.9686, 0.5973], ["Zr", 0.9108, 0.8854, 0.2325], ["O", 0.3382, 0.077, 0.3595], ["O", 0.7948, 0.4402, 0.3941], ["O", 0.3316, 0.6964, 0.6966], ["O", 0.9274, 0.0256, 0.1011], ["O", 0.1432, 0.5706, 0.4217]]}, "structure_after_r2scan": {"lattice_angstrom": [[10.704, 0.226, 0.11], [0.226, 11.545, -0.004], [0.11, -0.004, 11.48]], "sites_fractional": [["O", 0.5278, 0.8351, 0.31], ["La", 0.1637, 0.8259, 0.7324], ["O", 0.4462, 0.5983, 0.8768], ["O", 0.7129, 0.4745, 0.8866], ["Zr", 0.9516, 0.0815, 0.6929], ["O", 0.8004, 0.2823, 0.0823], ["O", 0.5271, 0.0838, 0.8112], ["Zr", 0.668, 0.1368, 0.3447], ["O", 0.8513, 0.1633, 0.568], ["O", 0.7708, 0.8466, 0.0932], ["O", 0.3808, 0.1205, 0.0059], ["O", 0.3222, 0.37, 0.3157], ["O", 0.9768, 0.7117, 0.1799], ["O", 0.8633, 0.4916, 0.1754], ["La", 0.3163, 0.7932, 0.1993], ["Zr", 0.4148, 0.2359, 0.8311], ["O", 0.3121, 0.9149, 0.8616], ["O", 0.2448, 0.2998, 0.526], ["Zr", 0.2628, 0.1419, 0.61], ["O", 0.1255, 0.1846, 0.2099], ["O", 0.5963, 0.5169, 0.1088], ["O", 0.6084, 0.0226, 0.4744], ["Zr", 0.1175, 0.432, 0.5484], ["Zr", 0.2112, 0.2255, 0.3576], ["Zr", 0.3961, 0.485, 0.2128], ["O", 0.613, 0.8447, 0.8501], ["O", 0.2564, 0.595, 0.1314], ["O", 0.4687, 0.8676, 0.0787], ["O", 0.953, 0.7302, 0.6775], ["O", 0.6284, 0.0427, 0.0303], ["O", 0.4648, 0.4012, 0.7789], ["O", 0.1601, 0.8214, 0.0423], ["Zr", 0.7095, 0.4133, 0.237], ["La", 0.7698, 0.6425, 0.0747], ["O", 0.4324, 0.216, 0.6519], ["O", 0.0459, 0.334, 0.4069], ["Zr", 0.1113, 0.2962, 0.84], ["O", 0.9243, 0.436, 0.5847], ["O", 0.1317, 0.102, 0.4653], ["Zr", 0.2981, 0.5237, 0.7789], ["Zr", 0.6141, 0.9217, 0.1782], ["O", 0.0735, 0.2093, 0.6828], ["O", 0.0195, 0.9461, 0.5967], ["O", 0.4584, 0.7878, 0.5179], ["O", 0.3799, 0.6445, 0.3373], ["Zr", 0.8671, 0.3102, 0.4709], ["Zr", 0.4344, 0.9557, 0.4464], ["O", 0.0811, 0.937, 0.2575], ["O", 0.6562, 0.2597, 0.4782], ["O", 0.9396, 0.3772, 0.8652], ["Zr", 0.7854, 0.3013, 0.9148], ["La", 0.5404, 0.7133, 0.6995], ["Zr", 0.5203, 0.1914, 0.0923], ["O", 0.2891, 0.9195, 0.3502], ["O", 0.8119, 0.154, 0.8173], ["Zr", 0.4783, 0.953, 0.9177], ["O", 0.1688, 0.6336, 0.8648], ["La", 0.9226, 0.5542, 0.7726], ["Zr", 0.1152, 0.9299, 0.4319], ["O", 0.4284, 0.3661, 0.0797], ["La", 0.645, 0.1193, 0.6449], ["O", 0.7284, 0.6752, 0.2888], ["Zr", 0.9534, 0.1846, 0.1485], ["La", 0.4629, 0.3748, 0.4996], ["O", 0.5253, 0.0701, 0.24], ["Zr", 0.5321, 0.4611, 0.9455], ["La", 0.1665, 0.0273, 0.9859], ["O", 0.8402, 0.2226, 0.305], ["La", 0.802, 0.9552, 0.914], ["Zr", 0.857, 0.8316, 0.5751], ["Zr", 0.3056, 0.6547, 0.5078], ["O", 0.2967, 0.4965, 0.5965], ["O", 0.0204, 0.9811, 0.8358], ["O", 0.9346, 0.6584, 0.9476], ["O", 0.6012, 0.2692, 0.2346], ["Zr", 0.5809, 0.6741, 0.402], ["O", 0.1182, 0.4508, 0.7309], ["O", 0.5145, 0.5739, 0.541], ["Zr", 0.1065, 0.6658, 0.0305], ["O", 0.5497, 0.4886, 0.325], ["O", 0.7629, 0.9888, 0.2778], ["O", 0.5872, 0.274, 0.9361], ["O", 0.1825, 0.7875, 0.5209], ["La", 0.9301, 0.595, 0.3468], ["O", 0.9348, 0.8325, 0.4058], ["O", 0.2664, 0.3701, 0.8888], ["O", 0.2511, 0.1569, 0.8025], ["O", 0.712, 0.7297, 0.5404], ["O", 0.7918, 0.9567, 0.6884], ["O", 0.0457, 0.2084, 0.9843], ["O", 0.3186, 0.9763, 0.5956], ["Zr", 0.9169, 0.8813, 0.2227], ["O", 0.3682, 0.1363, 0.4309], ["O", 0.7836, 0.4495, 0.3919], ["O", 0.3265, 0.6875, 0.6898], ["O", 0.9358, 0.0242, 0.0925], ["O", 0.1306, 0.5729, 0.4506]]}, "run_times": ["r²SCAN and HSE06 on the channel's crystal in our DFT code (8 atoms): 26 s on 16 vCPUs (Intel Xeon).", "melt, quench and vibrations of the glass with PET-MAD, 6 runs (97 atoms): 1,274 to 2,112 s each on 4 vCPUs (AMD EPYC, Intel Xeon).", "r²SCAN relaxation of the glass in our DFT code, 6 runs (97 atoms): 145 to 419 s each on 16 vCPUs (AMD EPYC).", "levels of the glass in our DFT code, once with HSE06 and twice with dielectric-dependent PBE0, 6 runs (97 atoms): 240 to 477 s each on 16 vCPUs (AMD EPYC, Intel Xeon).", "melt and quench of the insulator on the channel with PET-MAD, 10 runs (218 atoms): 539 to 1,096 s each on 16 vCPUs (AMD EPYC, Intel Xeon).", "r²SCAN relaxation of the stack in our DFT code, 10 runs (218 atoms): 180 to 417 s each on 16 vCPUs (AMD EPYC, Intel Xeon)."]}